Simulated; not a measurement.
{"formula": "Tl3Nd2PmSe6", "space_group": "C2/m", "property": "relaxed structure and formation energy", "method": {"name": "r²SCAN+rVV10", "program": "our DFT code"}, "notes": ["A learned potential took the relaxation's first steps, and DFT finished it. No distortion of lower symmetry was looked for, except any that an order of spins or orbitals brings, so the crystal may be unstable against one.", "The values with spin–orbit coupling rest on a further run, with no atom moved. All the others leave it out. In our tests on six compounds, our DFT code and VASP differed by 0.01 eV per atom on average in the coupling's effect on the formation energy.", "The hull is built from a list of measured and predicted phases of these elements, in the same method. Most of those were relaxed by a learned potential and then loosely by DFT, which in a few left the potential's cell as it was.", "The density takes Pm's mass number as 145.", "A label such as Tl1 counts that element's sites, in the structure's order.", "Our list of phases has no other structure of this formula, so none was compared.", "Nd and Pm are calculated as trivalent, with their 4f electrons held in the core, so those moments and levels are left out. Their PAW files are pslibrary's, regenerated with an added f projector that was set by agreement with VASP.", "Holding 4f in the core leaves false steps in formation energy from one lanthanide to the next. The energy above the hull mostly cancels these steps. A frozen 4f shell overstates the lanthanides' contraction. In our r²SCAN tests against measured cells, insulators' volumes were typically 2% too large with Pr or Nd and 1 to 2% too small with Dy to Tm, against 0.5% too large with Y, La or Lu.", "Promethium has no stable isotope, so this crystal is radioactive.", "The gap in r²SCAN+rVV10 is typically 20 to 30% too narrow, by our tests.", "Its values with spin–orbit coupling are our DFT code's without it, plus the changes that VASP finds in r²SCAN, since our DFT code can't add it with our PAW files that hold 4f electrons in the core."], "values": {"formation_energy_eV_per_atom": -1.587, "energy_above_hull_meV_per_atom": 0, "band_gap_eV": 1.34, "gap_is_direct": false, "least_direct_gap_eV": 2.08, "density_g_per_cm3": 6.96, "volume_Å3_per_atom": 30.22, "magnetic_order_without_4f_moments": "none", "formation_energy_with_spin_orbit_eV_per_atom": -1.554, "band_gap_with_spin_orbit_eV": 1.3, "least_direct_gap_with_spin_orbit_eV": 1.9, "dimensions_of_bonding": 3, "is_polar": false, "nearest_neighbours_Å": {"Pm–Se": 2.94, "Nd–Se": 2.96, "Tl–Se": 3.3}, "neighbours": {"Tl1": "6 Se (4 at 3.30 and 2 at 3.31 Å) [TlSe₆ octahedron, angles 80 to 100°]", "Tl2": "6 Se (4 at 3.30 and 2 at 3.31 Å) [TlSe₆ octahedron, angles 80 to 100°]", "Nd": "6 Se at 2.96 Å [NdSe₆ octahedron]", "Pm": "6 Se (4 at 2.94 and 2 at 2.95 Å) [PmSe₆ octahedron]", "Se1": "1 Pm at 2.95 Å, 2 Nd at 2.96 Å and 3 Tl (2 at 3.30 and 1 at 3.31 Å)", "Se2": "1 Pm at 2.94 Å, 2 Nd at 2.96 Å and 3 Tl (2 at 3.30 and 1 at 3.31 Å)"}, "lowest_mixture_of_other_formulas": [{"formula": "TlNdSe2", "space_group": "R-3m", "share_of_atoms": 0.667, "formation_energy_eV_per_atom": -1.585, "structure_is_from": "the Materials Project"}, {"formula": "TlPmSe2", "space_group": "R-3m", "share_of_atoms": 0.333, "formation_energy_eV_per_atom": -1.593, "structure_is_by_analogy": true}], "energy_above_that_mixture_meV_per_atom": 0}, "structure": {"cell": {"a": 7.39, "b": 12.8, "c": 8.055, "beta": 107.81}, "sites": [["Tl", "2a", 0, 0, 0], ["Tl", "4g", 0, 0.333, 0], ["Nd", "4h", 0, 0.1666, 0.5], ["Pm", "2d", 0, 0.5, 0.5], ["Se", "4i", 0.2396, 0, 0.7134], ["Se", "8j", 0.2368, 0.3342, 0.7129]], "relaxed_in": "r²SCAN+rVV10", "before_relaxation": {"source": "a calculated one from the Alexandria database", "space_group": "C2/m", "cell": {"a": 7.476, "b": 12.948, "c": 8.145, "beta": 107.81}, "sites": [["Tl", "2a", 0, 0, 0], ["Tl", "4g", 0, 0.3331, 0], ["Nd", "4h", 0, 0.1666, 0.5], ["Pm", "2d", 0, 0.5, 0.5], ["Se", "4i", 0.2387, 0, 0.7108], ["Se", "8j", 0.2359, 0.3342, 0.7104]]}}, "notes_on_the_results": {"notes": ["Through its 6 Se, each Tl shares edges with 6 Tl, 4 Nd and 2 Pm, and corners with 4 Nd and 2 Pm. Through its 6 Se, Nd shares edges with 6 Tl, 3 Nd and 3 Pm, and corners with 6 Tl. Through its 6 Se, Pm shares edges with 6 Tl and 6 Nd, and corners with 6 Tl.", "The formation energy is relative to hcp Tl, double hcp Nd, double hcp Pm and trigonal Se.", "No moments survive from a start with parallel spins.", "The band gap is indirect, from the zone-boundary point k = (0, 0, 0.5) to the zone-boundary point k = (0.5, 0.5, −0.5). The least direct gap lies at a point near k = (0, 0.11, 0.5). Here k is in the reciprocal axes of the conventional cell.", "In VASP's r²SCAN, the gap with spin–orbit coupling is 1.36 eV, against 1.39 eV without it."], "on_the_method": {"known_error": "On compounds with a large volume per atom in our tests, it missed measured formation enthalpies by 0.06 eV per atom and volumes by 1.7% on average. Its competing phases and elements may have used any of our builds. Put on one zero, their energies agreed within 0.13 meV per atom in nine of ten, but about one magnetic run in fifty ended in another state."}}, "run_times": {"relaxation_and_ground_state": ["The learned potential PET-OMat, first guess at the structure, which DFT may not use (12 atoms): 10 s on 4 vCPUs (Intel Xeon).", "Our DFT code, r²SCAN+rVV10 single point (12 atoms, 3×3×3 k-mesh, spin-polarised): 20 s on 4 vCPUs (Intel Xeon).", "Our DFT code, r²SCAN+rVV10 relaxation, 2 runs (12 atoms): 9 s (3×3×3 k-mesh, 5 steps) and 14 s (5×5×5 k-mesh, 2 steps) on 16 vCPUs (Intel Xeon).", "Our DFT code, r²SCAN+rVV10 single point with band energies, 3 runs (12 atoms, 3×3×3 k-mesh): from 11 s (bands at 71 k-points) to 18 s (bands at 51 k-points) on 16 vCPUs (Intel Xeon), summing to 47 s."]}}